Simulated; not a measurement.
{"formula": "LiPdCd2", "space_group": "Fm-3m", "property": "orbital make-up of the electronic states", "method": {"name": "r²SCAN, with Löwdin's projections of the states", "program": "our DFT code", "known_error": "In our tests on 61 crystals, our DFT code and VASP agreed within 0.05 eV on a centre and 1 point on a share nine times in ten, but another choice of orbitals often changes a share by 10 to 60% of itself, and typically moves a centre by 0.1 eV, or by 0.3 for an early metal's d and 0.7 for a metal's p."}, "notes": ["Our DFT code projects the states on free atoms' orbitals, made orthogonal by Löwdin's method, and our own script averages over energy, so counts and shares are approximate.", "A shell's centre is the mean energy of the middle 80% of its filled states, over all its element's atoms, and its marks are the means around their 10% and 90% points. Its count includes its share of the bonds, so a formally empty shell has one too.", "In our tests against measurement (in arXiv:1505.05245 and arXiv:2007.11150), r²SCAN put the d states of Zn and Cd 1.6 to 3.2 eV too high.", "Energies are from the Fermi level, and states are counted down to −12 eV, or −17 for Cd 4d. A shell may have gaps between its marks, so its centre is a mean and needn't be a level. Weight in a distant band can pull a mark far out, and the centre too.", "Densities of states are of both spins, and are converged to about 5%, except beside narrow peaks and in dips. Those at the Fermi level are averaged over about 0.1 eV, so beside a steep edge they take in its tail."], "caution": "Some of these results are doubtful; see the notes after them.", "structure": {"cell": {"a": 6.485}, "sites": [["Li", "4a", 0, 0, 0], ["Pd", "4b", 0.5, 0.5, 0.5], ["Cd", "8c", 0.25, 0.25, 0.25]], "relaxed_in": "r²SCAN", "starting_structure": "a calculated one from the Materials Project"}, "values": {"filled_shells": {"Pd 4d": {"electrons_per_atom": 9.6, "centre_eV": -2.89, "lower_mark_eV": -4.0, "upper_mark_eV": -2.1}, "Cd 4d": {"electrons_per_atom": 10.0, "centre_eV": -9.07, "lower_mark_eV": -9.4, "upper_mark_eV": -8.7}}, "states_at_the_fermi_level_per_eV_per_atom": 0.32, "mean_states_per_eV_per_atom_in_ranges_from_the_fermi_level": {"−1.5 to 0 eV": 0.31, "−0.3 to 0 eV": 0.33, "0 to 0.3 eV": 0.31, "0 to 1.5 eV": 0.27}, "shares_at_the_fermi_level_percent": {"Pd 4d": 13, "Cd 4d": 1, "the rest": 86}, "states_at_the_fermi_level_per_eV_per_atom_of_its_element": {"Pd 4d": 0.16, "Cd 4d": 0.006}}, "ground_state": {"method": "r²SCAN", "program": "our DFT code", "energy_above_hull_meV_per_atom": 0, "magnetic_order": "none"}, "repeats": [{"of": "the analysis of the shells", "report": ["Our own script projected VASP's r²SCAN states of our DFT code's structure on free atoms' orbitals, made orthogonal by Löwdin's method, so counts and shares are approximate.", "Filled states per atom, of the shells that this analysis covers, with their centre, and in brackets their mean energies around the 10% and the 90% mark: Pd 4d, 9.7 electrons at −2.88 eV (−4.03 to −2.07); Cd 4d, 10.0 electrons at −9.04 eV (−9.37 to −8.64).", "Energies are from the Fermi level, and states are counted down to −12 eV, or −17 for Cd 4d. A shell may have gaps between its marks, and a little weight in a distant band can pull either one far out."]}, {"of": "the analysis of the Fermi level", "report": ["Our own script projected VASP's r²SCAN states of our DFT code's structure on free atoms' orbitals, made orthogonal by Löwdin's method, so counts and shares are approximate.", "States at the Fermi level, per eV and per atom of each element: Pd 4d 0.163 and Cd 4d 0.006. So the states there are 13% Pd 4d, 1% Cd 4d and 86% in other orbitals.", "All the states, of both spins, per eV and atom: 0.312 at the Fermi level. Below it they average 0.327 over 0.3 eV and 0.315 over 1.5 eV, and above it 0.308 and 0.270.", "Within 1.5 eV of the Fermi level, and averaged over about 0.1 eV, that density is highest (0.34) at −0.45 eV. It is lowest (0.22) at the upper end of that range."]}], "notes_on_the_results": {"notes": ["Within 1.5 eV of the Fermi level the density of states, per eV and atom and averaged over about 0.1 eV, is highest (0.34) at −0.45 eV. Within 1.5 eV of the Fermi level it is lowest (0.22) at the upper end of that range.", "The rest of the states lies in shells that aren't named, such as most elements' outer s, or in no orbital, as between the atoms. At the Fermi level it is so large that the named shells are a poor description. Most metals' empty p shells aren't projected on, so their neighbours' counts and shares take in part of that weight."]}, "run_times": {"this_property": ["Our DFT code, r²SCAN single point with density of states (4 atoms, 10×10×10 k-mesh, 18×18×18 k-mesh for the density of states): 13 s on 4 vCPUs (Intel Xeon)."]}}